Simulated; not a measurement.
{"formula": "Ba3SmInS6", "space_group": "R-3c", "property": "electric field gradients and quadrupole couplings", "method": {"name": "r²SCAN+rVV10", "program": "our DFT code", "known_error": "In our tests on 74 crystals, 83 quadrupole couplings of various elements lay typically 10% from the measured ones, and within 25% four times in five, though small ones can be far off."}, "notes": ["The gradients are for atoms at rest. Vzz is the tensor's principal value of largest size. A coupling is the size of eQVzz/h, for the isotope's tabulated quadrupole moment Q (Stone, IAEA, INDC(NDS)-0833, 2021).", "Spin–orbit coupling is left out, which can move the gradients at and beside In. In our tests it moved some heavy elements' by next to nothing, and Bi's in Bi₂Se₃ by over half.", "Any hyperfine field from the 4f moments of Sm is left out.", "The remaining notes are on the crystal's structure and ground state.", "Sm is calculated as trivalent, with its 4f electrons held in the core, so their moment and levels are left out. Its PAW file is pslibrary's, regenerated with an added f projector that was set by agreement with VASP.", "Sm's empty 4f level may really lie below the conduction band, and narrow the gap.", "The gap in r²SCAN+rVV10 is usually too narrow, unless a real 4f level lies inside it."], "structure": {"cell": {"a": 12.119, "c": 13.909}, "sites": [["Ba", "18e", 0.38, 0, 0.25], ["Sm", "6a", 0, 0, 0.25], ["In", "6b", 0, 0, 0], ["S", "36f", 0.0271, 0.1847, 0.3847]], "relaxed_in": "r²SCAN+rVV10", "starting_structure": "a measured one from the Crystallography Open Database"}, "values": {"sites": {"Ba": {"Vzz_1e21_V_per_m2": 4.63, "asymmetry": 0.09, "isotope": "137Ba", "quadrupole_coupling_size_MHz": 26.4, "highest_NQR_line_MHz": 13.2}, "Sm": {"Vzz_1e21_V_per_m2": null}, "In": {"Vzz_1e21_V_per_m2": -1.62, "asymmetry": 0.0, "Vzz_axis": "along c", "isotope": "115In", "quadrupole_coupling_size_MHz": 30.2, "highest_NQR_line_MHz": 5.04}, "S": {"Vzz_1e21_V_per_m2": 4.77, "asymmetry": 0.21, "isotope": "33S", "quadrupole_coupling_size_MHz": 8.01, "highest_NQR_line_MHz": 4.03}}}, "ground_state": {"method": "r²SCAN+rVV10", "program": "our DFT code", "energy_above_hull_meV_per_atom": 0, "magnetic_order_without_4f_moments": "none"}, "notes_on_the_results": {"notes": ["In 10²¹ V/m², Vzz comes out as −13.5 (asymmetry 0.00) at Sm. That isn't given as a value, since the 4f electrons are frozen as a round shell, which leaves out their own gradient.", "By Löwdin's projections, In's p orbital along the axis of Vzz holds 0.56 electrons, and the two across it 0.54 each on average. These counts move charge from anions to cations, so they compare only between sites with like neighbours, and to about 0.03 electron. In our tests an imbalance of under 0.2 electron followed the gradient poorly."]}, "run_times": {"this_property": ["Our DFT code, r²SCAN+rVV10 single point with electric field gradients (22 atoms, 80 k-points): 12 s on 16 vCPUs (AMD EPYC).", "Our DFT code, r²SCAN+rVV10 single point (22 atoms, 80 k-points): 14 s on 16 vCPUs (AMD EPYC).", "Together these used 6.9 vCPU-minutes."]}}